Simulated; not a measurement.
{"material": "amorphous LaAlO₃", "defect": "interstitial C", "method": "These results are calculated by density functional theory, in the hybrid HSE06 unless a key names another functional. The film is modelled by 6 periodic cells, with no surface, which were chosen from 8 for a low energy and a wide gap. First the learned potential PET-MAD-S 1.6 quenched them from the melt at about 60 K/ps, with springs to keep hot anions from pairing. r²SCAN then aged each by keeping whichever of over 100 local disturbances lowered it, and r²SCAN+rVV10 relaxed it to zero stress. Plain r²SCAN then relaxed its atoms once more. Each site is a random hollow of a cell. The film only relaxes about the defect, and isn't melted or annealed with it, so an impurity that was there during growth may be bonded otherwise. The search can move the defect by a bond or more, and to another place at each charge. Our plane-wave PAW DFT code relaxed each charge at fixed volume and spin, first in r²SCAN (500 eV) from distorted starts and from the neighbouring charges' structures, and then in HSE06 (450 eV) from the best of those, at the k-point (¼, ¼, ¼), with Γ too for the band edges. Spin–orbit coupling and zero-point motion are left out. Charged cells have Kumagai and Oba's correction, and vertical levels that of Gake et al., both in our own code, with the film's dielectric constants from perturbation theory in r²SCAN, at Γ in one to three of its cells.", "known_error": "In our tests, mostly on vacancies, H and main-group guests in oxides and nitrides, a site's thermodynamic level in HSE06 moved by 0.05 eV in VASP at the same structures (root mean square), by 0.2 in a cell four times as large, and by 0.2 with 60% more starts, which moved a mean of six sites by 0.1. Most hardly moved, and a few by 1 eV or more. Those starts moved HSE06's vertical levels by 0.4 eV, and formation energies in both HSE06 and r²SCAN by 0.2, apart from two sites in Si₃N₄. Where we compared them, HSE06's gaps of such cells lay from about 1.5 eV under measured ones (SiO₂ and AlN) to about 1 over (Nb₂O₅), so whether a level near an edge is in a real film's gap isn't settled.", "check_against_measurements": "In HSE06, eleven vertical levels in amorphous oxides were 0.9 eV from measured absorption, photoemission and detrapping energies (root mean square), which misses our bar of 0.6, though an absorption also has the attraction that these leave out. The error in a change was 1.2 eV, against 2.1 for predicting none. HSE06's thermodynamic levels in two silicate glasses failed against redox potentials in melts: under 80% of pairs were in order, and changes were worse than predicting none. A melt compensates each charge and these cells don't, and the errors follow the defect's charge, by about 1 eV for each unit.", "definitions": "A level is the Fermi level at which two relaxed charges are equal in energy, whatever barrier lies between them. A vertical level keeps the atoms of its first charge, and has no attraction between electron and hole. Each method's edges are its own highest filled and lowest empty levels of the same cell with nothing added. They can be tail states, and they and the film's own traps can lie on the miscoordinated atoms that a fast quench leaves. U is the level at which a charge gains an electron less that at which it loses one. It is given only at sites where every carrier is on or beside the defect, and the spin on the C changes in both steps with no bond between anions made or broken, so its mean needn't be the difference of the mean levels. A carrier counts as spread if under about half of it lies in a sphere of 15 atoms' volume. So small a cell can't hold a shallow, hydrogen-like state. A state with no unpaired electron is spin-restricted. Each method has its own state of each charge, which is the lowest that it found, except that one with a spread carrier has to be 0.7 eV lower to count, and one with a carrier trapped elsewhere 0.5 eV. Charges that weren't tried can be lower, as the film itself can trap further carriers. A bond is any contact within 0.45 Å of the covalent radii's sum that no third atom bridges at over 80°. Formation energies have the Fermi level at the method's own valence edge, and exchange atoms with graphite. They leave out what the glass itself gained, where undoing the defect shows a gain. If the C held all the change, its formal valence would be the charge. An atom's spin or share is that in its Voronoi cell.", "charges_tried": ["+4", "+3", "+2", "+1", "0", "−1", "−2", "−3", "−4"], "site": "5 of 6", "place_angstrom": [0.57, 4.62, 4.6], "the_host_cells_atoms_by_number_of_bonds_in_r2scan": {"Al": {"4": 17, "5": 4}, "La": {"5": 2, "6": 3, "7": 13, "8": 3}, "O": {"3": 23, "4": 38, "5": 2}}, "structure_before_relaxing_made_from_the_r2scan_host": {"lattice_angstrom": [[12.096, -0.073, 0.108], [-0.079, 11.02, -0.047], [0.104, -0.046, 11.244]], "positions_angstrom": {"Al1": [0.77, 8.32, 5.55], "Al2": [2.89, 8.77, 4.11], "Al3": [4.6, 5.72, 1.09], "Al4": [5.71, 1.34, 2.55], "Al5": [9.34, 0.6, 2.74], "Al6": [5.94, 9.63, 8.11], "Al7": [11.64, 0.06, 6.78], "Al8": [9.26, 5.46, 4.61], "Al9": [7.1, 4.08, 8.03], "Al10": [11.42, 5.72, 6.35], "Al11": [1.93, 6.3, 7.54], "Al12": [6.08, 7.78, 10.46], "Al13": [5.08, 6.49, 6.6], "Al14": [11.59, 6.5, 3.32], "Al15": [3.02, 8.82, 7.15], "Al16": [7.51, 5.33, 10.33], "Al17": [8.92, 10.6, 7.87], "Al18": [7.37, 9.77, 1.69], "Al19": [12.08, 1.27, 9.54], "Al20": [9.85, -0.16, 10.96], "Al21": [2.77, 9.16, 10.23], "La22": [2.31, 1.0, 4.18], "La23": [10.64, 4.57, 9.66], "La24": [2.7, 2.01, 0.45], "La25": [9.86, 9.1, 4.39], "La26": [9.48, 7.28, 0.85], "La27": [8.74, 2.22, 5.39], "La28": [1.43, 6.04, 11.43], "La29": [11.6, 3.18, 2.11], "La30": [7.63, 3.83, 2.19], "La31": [2.76, 5.39, 3.71], "La32": [8.23, 7.25, 7.61], "La33": [3.66, 0.78, 8.26], "La34": [4.22, 4.38, 9.4], "La35": [6.47, 6.92, 3.92], "La36": [6.75, 1.45, 10.27], "La37": [4.19, 9.48, 1.5], "La38": [0.3, 10.07, 1.31], "La39": [5.9, 10.49, 5.09], "La40": [1.32, 3.11, 7.17], "La41": [5.02, 3.24, 5.57], "La42": [11.62, 8.39, 9.1], "O43": [11.49, 2.68, 8.63], "O44": [7.3, 10.29, 7.16], "O45": [4.6, 9.65, 7.0], "O46": [2.32, 9.49, 5.63], "O47": [11.35, 8.01, 2.48], "O48": [9.45, 2.34, 2.91], "O49": [8.75, 7.04, 5.16], "O50": [3.62, 3.14, 7.52], "O51": [7.16, 2.69, 7.01], "O52": [4.24, 8.27, 10.6], "O53": [6.11, 10.66, 2.53], "O54": [11.71, 9.58, 5.78], "O55": [2.76, 3.28, 4.66], "O56": [4.47, 2.16, 10.04], "O57": [4.62, 8.75, 3.91], "O58": [11.27, 0.91, 11.1], "O59": [-0.23, -0.1, 8.42], "O60": [3.54, 6.91, 1.84], "O61": [8.41, 5.06, 8.61], "O62": [12.29, 3.92, 11.41], "O63": [4.32, 0.97, 5.65], "O64": [11.53, 6.98, 5.07], "O65": [2.51, 9.65, 8.6], "O66": [7.77, 4.57, 4.43], "O67": [1.98, 5.44, 9.04], "O68": [6.65, 3.78, 9.73], "O69": [1.1, 1.65, 2.17], "O70": [12.77, 1.2, 6.09], "O71": [11.29, 6.51, 10.73], "O72": [5.56, -0.17, 9.3], "O73": [1.31, 8.35, 10.8], "O74": [10.83, -0.25, 2.89], "O75": [5.66, 6.04, -0.34], "O76": [2.19, 9.79, 2.88], "O77": [5.73, 5.24, 2.34], "O78": [1.04, 5.3, 6.37], "O79": [2.63, 10.62, 0.06], "O80": [8.4, 11.07, 4.15], "O81": [8.85, 0.26, 9.56], "O82": [6.43, 9.0, 0.47], "O83": [10.46, 9.27, 11.1], "O84": [8.1, 8.48, 2.64], "O85": [10.34, 4.51, 5.63], "O86": [10.87, 6.28, 7.9], "O87": [10.03, 5.63, 3.01], "O88": [1.72, 1.71, 9.43], "O89": [9.61, 9.0, 7.96], "O90": [6.29, 7.61, 6.07], "O91": [1.84, 7.41, 4.37], "O92": [8.64, 4.79, 0.24], "O93": [3.54, 7.05, 7.26], "O94": [5.81, 5.16, 7.52], "O95": [4.0, 1.18, 2.36], "O96": [3.38, 4.54, 0.5], "O97": [6.25, 8.08, 8.74], "O98": [9.91, 0.51, 6.69], "O99": [7.94, 7.06, 10.34], "O100": [1.18, 7.84, 7.22], "O101": [4.66, 5.67, 5.09], "O102": [8.62, 0.02, 1.17], "O103": [6.44, 2.14, 1.2], "O104": [12.73, 5.33, 2.68], "O105": [6.43, 2.05, 4.0], "C106": [0.57, 4.62, 4.6]}}, "gap_in_hse06_ev": 5.19, "gap_in_r2scan_ev": 4.09, "levels": [{"charges": "+4/+3", "above_valence_edge_in_hse06_ev": 3.8, "below_conduction_edge_in_hse06_ev": 1.4, "above_valence_edge_in_r2scan_ev": 2.76}, {"charges": "+3/+2", "above_valence_edge_in_hse06_ev": 2.31, "below_conduction_edge_in_hse06_ev": 2.89, "above_valence_edge_in_r2scan_ev": 1.43}, {"charges": "+2/+1", "above_valence_edge_in_hse06_ev": 3.55, "below_conduction_edge_in_hse06_ev": 1.65, "above_valence_edge_in_r2scan_ev": 2.66}, {"charges": "+1/0", "above_valence_edge_in_hse06_ev": 3.81, "below_conduction_edge_in_hse06_ev": 1.38, "above_valence_edge_in_r2scan_ev": 2.84, "notes_on_hse06": ["Here neither charge is the lowest anywhere in the gap."]}, {"charges": "0/−1", "above_valence_edge_in_hse06_ev": 3.17, "below_conduction_edge_in_hse06_ev": 2.02, "above_valence_edge_in_r2scan_ev": 2.36}, {"charges": "−1/−2", "above_valence_edge_in_hse06_ev": 3.86, "below_conduction_edge_in_hse06_ev": 1.34, "above_valence_edge_in_r2scan_ev": 3.07}, {"charges": "−2/−3", "above_valence_edge_in_hse06_ev": 4.06, "below_conduction_edge_in_hse06_ev": 1.14, "above_valence_edge_in_r2scan_ev": 3.05}, {"charges": "−3/−4", "above_valence_edge_in_hse06_ev": 3.66, "below_conduction_edge_in_hse06_ev": 1.53, "above_valence_edge_in_r2scan_ev": 2.98}, {"charges": "+4/+2", "above_valence_edge_in_hse06_ev": 3.05, "below_conduction_edge_in_hse06_ev": 2.14, "above_valence_edge_in_r2scan_ev": 2.1}, {"charges": "+1/−1", "above_valence_edge_in_hse06_ev": 3.49, "below_conduction_edge_in_hse06_ev": 1.7, "above_valence_edge_in_r2scan_ev": 2.6}, {"charges": "−2/−4", "above_valence_edge_in_hse06_ev": 3.86, "below_conduction_edge_in_hse06_ev": 1.34, "above_valence_edge_in_r2scan_ev": 3.02}, {"charges": "+2/−1", "above_valence_edge_in_hse06_ev": 3.51, "below_conduction_edge_in_hse06_ev": 1.68, "above_valence_edge_in_r2scan_ev": 2.62}], "vertical_levels": [{"from_charge": "+3", "to_charge": "+4", "above_valence_edge_in_hse06_ev": 1.27, "below_conduction_edge_in_hse06_ev": 3.93}, {"from_charge": "+3", "to_charge": "+2", "above_valence_edge_in_hse06_ev": 4.92, "below_conduction_edge_in_hse06_ev": 0.28}, {"from_charge": "+2", "to_charge": "+3", "above_valence_edge_in_hse06_ev": -0.58, "below_conduction_edge_in_hse06_ev": 5.77, "notes_on_hse06": ["Here it lies within the valence band."]}, {"from_charge": "+2", "to_charge": "+1", "above_valence_edge_in_hse06_ev": 4.82, "below_conduction_edge_in_hse06_ev": 0.38}, {"from_charge": "+1", "to_charge": "+2", "above_valence_edge_in_hse06_ev": 2.11, "below_conduction_edge_in_hse06_ev": 3.08}, {"from_charge": "+1", "to_charge": "0", "above_valence_edge_in_hse06_ev": 5.23, "below_conduction_edge_in_hse06_ev": -0.03, "notes_on_hse06": ["Here it lies within the conduction band."]}, {"from_charge": "0", "to_charge": "+1", "above_valence_edge_in_hse06_ev": 1.98, "below_conduction_edge_in_hse06_ev": 3.21}, {"from_charge": "0", "to_charge": "−1", "above_valence_edge_in_hse06_ev": 4.79, "below_conduction_edge_in_hse06_ev": 0.4}, {"from_charge": "−1", "to_charge": "0", "above_valence_edge_in_hse06_ev": 1.65, "below_conduction_edge_in_hse06_ev": 3.55}, {"from_charge": "−1", "to_charge": "−2", "above_valence_edge_in_hse06_ev": 5.24, "below_conduction_edge_in_hse06_ev": -0.04, "notes_on_hse06": ["Here it lies within the conduction band."]}, {"from_charge": "−2", "to_charge": "−1", "above_valence_edge_in_hse06_ev": 2.33, "below_conduction_edge_in_hse06_ev": 2.87}, {"from_charge": "−3", "to_charge": "−2", "above_valence_edge_in_hse06_ev": 1.29, "below_conduction_edge_in_hse06_ev": 3.91}, {"from_charge": "−3", "to_charge": "−4", "above_valence_edge_in_hse06_ev": 4.92, "below_conduction_edge_in_hse06_ev": 0.27}, {"from_charge": "−4", "to_charge": "−3", "above_valence_edge_in_hse06_ev": 2.72, "below_conduction_edge_in_hse06_ev": 2.47}], "u_by_charge_in_hse06_ev": {"+3": -1.49, "+2": 1.24, "+1": 0.26, "0": -0.64, "−1": 0.68, "−2": 0.2, "−3": -0.39}, "states_in_hse06": [{"charge": "+4", "unpaired_electrons": 0, "lowest_of_the_charges_tried_at_fermi_levels": "below 3.05 eV", "formation_energy_in_r2scan_ev": -5.46, "correction_included_in_hse06_ev": 1.85, "bonds_of_the_added_C": "O at 1.26, O at 1.29, O at 1.29 Å", "other_minima": [{"uncorrected_energy_over_this_in_hse06_ev": 0.21, "unpaired_electrons": 0}], "unpaired_electrons_tried_in_either_method": [0], "starts": {"HSE06": 2, "r²SCAN": 16}, "largest_force_ev_per_angstrom": 0.018, "relaxed_positions_of_atoms_that_moved_over_0.15_angstrom": {"Al3": [4.66, 5.56, 1.16], "Al5": [9.58, 0.6, 2.91], "Al6": [5.8, 9.75, 8.22], "Al7": [11.47, 0.03, 6.92], "Al9": [7.26, 4.23, 7.98], "Al10": [11.71, 5.57, 6.14], "Al11": [2.01, 6.22, 7.29], "Al13": [5.11, 6.6, 6.49], "Al15": [3.23, 8.94, 7.05], "Al17": [8.84, 10.48, 8.15], "Al19": [12.02, 1.18, 9.7], "Al20": [9.86, -0.23, 11.1], "Al21": [2.74, 9.01, 10.27], "La22": [1.26, 0.77, 4.23], "La23": [10.45, 4.43, 9.74], "La24": [2.65, 2.18, 0.6], "La25": [9.86, 8.94, 4.39], "La27": [9.47, 2.23, 5.66], "La28": [1.33, 5.89, 11.24], "La29": [11.54, 3.42, 2.27], "La30": [7.88, 3.9, 2.14], "La32": [7.99, 7.46, 7.62], "La33": [3.36, 0.67, 8.71], "La35": [6.09, 7.03, 3.58], "La36": [6.64, 1.52, 10.39], "La37": [4.22, 9.75, 1.47], "La38": [0.25, 9.93, 1.18], "La39": [6.23, 10.39, 5.07], "La40": [0.84, 3.24, 7.53], "La41": [5.85, 3.66, 5.26], "O43": [11.16, 2.44, 8.82], "O44": [7.29, 10.12, 7.39], "O45": [4.59, 10.05, 6.95], "O47": [11.23, 8.12, 2.46], "O48": [9.54, 2.34, 3.1], "O49": [8.94, 7.06, 5.43], "O50": [4.06, 2.91, 7.07], "O51": [7.56, 2.99, 6.83], "O52": [4.17, 8.21, 10.83], "O53": [6.24, 10.62, 2.62], "O55": [3.35, 2.96, 4.95], "O56": [4.38, 2.32, 10.07], "O57": [4.57, 9.0, 3.89], "O58": [11.34, 0.73, 11.26], "O59": [-0.03, -0.13, 8.45], "O60": [4.01, 6.77, 2.25], "O61": [8.44, 5.32, 8.62], "O63": [2.53, 1.49, 6.38], "O65": [2.54, 9.35, 8.58], "O66": [7.76, 4.74, 4.35], "O67": [2.2, 5.25, 8.73], "O69": [1.33, 2.39, 2.61], "O70": [11.9, 1.53, 6.03], "O71": [11.22, 6.49, 10.54], "O72": [5.44, -0.14, 9.49], "O74": [11.26, 0.06, 3.09], "O76": [2.09, 9.97, 2.88], "O77": [5.78, 4.85, 2.33], "O78": [1.4, 5.15, 5.95], "O79": [2.5, 10.65, -0.15], "O80": [8.63, 10.97, 4.27], "O81": [8.76, 0.2, 9.8], "O85": [10.53, 4.49, 5.33], "O86": [11.52, 5.1, 7.8], "O88": [1.57, 1.93, 9.55], "O89": [9.66, 8.92, 8.15], "O90": [6.22, 7.79, 5.87], "O91": [1.86, 7.5, 4.25], "O92": [8.58, 4.97, 0.22], "O93": [3.53, 7.17, 7.04], "O94": [5.92, 5.29, 7.42], "O95": [4.26, 1.12, 1.8], "O97": [5.89, 8.1, 8.74], "O98": [9.76, 0.38, 6.99], "O99": [7.77, 7.21, 10.31], "O100": [0.84, 7.5, 7.09], "O102": [8.87, -0.16, 1.42], "O103": [6.83, 2.06, 1.36], "O104": [12.78, 5.52, 2.52], "O105": [6.0, 1.65, 4.25], "C106": [3.33, 2.46, 6.11]}}, {"charge": "+3", "unpaired_electrons": 1, "carriers": "on or beside the defect", "formation_energy_in_r2scan_ev": -2.7, "correction_included_in_hse06_ev": 1.02, "bonds_of_the_added_C": "O at 1.34, O at 1.34, O at 1.37, La at 2.62 Å", "atoms_with_most_spin": [{"atom": "C106", "spin": 0.51}, {"atom": "O63", "spin": 0.13, "from_the_added_atom_angstrom": 1.3, "bonds": "C at 1.34, La at 2.68, La at 2.72 Å"}, {"atom": "O55", "spin": 0.11, "from_the_added_atom_angstrom": 1.3, "bonds": "C at 1.34, La at 2.47, La at 2.49 Å"}], "unpaired_electrons_tried_in_either_method": [1], "starts": {"HSE06": 2, "r²SCAN": 32}, "largest_force_ev_per_angstrom": 0.045, "relaxed_positions_of_atoms_that_moved_over_0.15_angstrom": {"Al4": [5.9, 1.36, 2.66], "Al5": [9.5, 0.56, 2.78], "Al7": [11.56, 0.06, 6.93], "La22": [1.28, 0.54, 4.18], "La24": [2.56, 2.14, 0.5], "La29": [11.54, 3.35, 2.13], "La33": [3.57, 0.78, 8.53], "La38": [0.24, 9.96, 1.14], "La39": [5.95, 10.34, 5.03], "La40": [1.25, 3.16, 7.44], "La41": [5.19, 3.32, 5.65], "O43": [11.42, 2.64, 8.76], "O45": [4.56, 9.89, 6.94], "O50": [3.64, 2.97, 7.45], "O55": [3.27, 3.09, 4.08], "O63": [4.0, 1.04, 4.79], "O67": [2.06, 5.37, 8.92], "O69": [1.04, 1.86, 2.26], "O70": [12.62, 1.31, 6.28], "O74": [11.07, -0.17, 3.06], "O86": [10.98, 6.17, 7.91], "O88": [1.65, 1.74, 9.57], "O95": [4.13, 1.62, 2.56], "O102": [8.72, -0.09, 1.27], "O103": [6.59, 2.1, 1.28], "O105": [6.54, 1.95, 4.18], "C106": [3.54, 1.81, 3.78]}}, {"charge": "+2", "unpaired_electrons": 0, "carriers": "on or beside the defect", "lowest_of_the_charges_tried_at_fermi_levels": "above 3.05 eV and below 3.51 eV", "formation_energy_in_r2scan_ev": -1.26, "correction_included_in_hse06_ev": 0.53, "bonds_of_the_added_C": "O at 1.29, O at 1.29, La at 2.58 Å", "other_minima": [{"uncorrected_energy_over_this_in_hse06_ev": 1.14, "unpaired_electrons": 0}], "unpaired_electrons_tried_in_either_method": [0, 2], "starts": {"HSE06": 3, "r²SCAN": 49}, "largest_force_ev_per_angstrom": 0.021, "relaxed_positions_of_atoms_that_moved_over_0.15_angstrom": {"Al14": [11.59, 6.7, 3.35], "La22": [2.34, 0.58, 4.49], "La29": [11.5, 3.65, 2.25], "La31": [2.78, 5.53, 3.5], "La38": [0.21, 9.96, 1.27], "La40": [1.2, 3.16, 7.47], "O43": [11.4, 2.62, 8.81], "O47": [11.18, 8.19, 2.59], "O55": [2.68, 3.07, 4.2], "O58": [11.34, 0.75, 11.2], "O69": [1.22, 2.09, 2.84], "O70": [12.95, 1.19, 6.32], "O74": [10.95, -0.11, 2.91], "O95": [3.89, 1.06, 2.38], "O103": [6.27, 2.12, 1.19], "O104": [12.74, 5.72, 2.5], "C106": [1.76, 3.17, 3.31]}}, {"charge": "+1", "unpaired_electrons": 1, "carriers": "on or beside the defect", "formation_energy_in_r2scan_ev": 1.4, "correction_included_in_hse06_ev": 0.15, "bonds_of_the_added_C": "O at 1.38, O at 1.38, La at 2.50, La at 2.60 Å", "atoms_with_most_spin": [{"atom": "C106", "spin": 0.55}, {"atom": "O55", "spin": 0.13, "from_the_added_atom_angstrom": 1.4, "bonds": "C at 1.38, La at 2.44, La at 2.51, La at 2.70 Å"}, {"atom": "O69", "spin": 0.1, "from_the_added_atom_angstrom": 1.4, "bonds": "C at 1.38, La at 2.43, La at 2.47, La at 2.65 Å"}], "other_minima": [{"uncorrected_energy_over_this_in_hse06_ev": 0.32, "unpaired_electrons": 1}], "unpaired_electrons_tried_in_either_method": [1], "starts": {"HSE06": 2, "r²SCAN": 33}, "largest_force_ev_per_angstrom": 0.038, "relaxed_positions_of_atoms_that_moved_over_0.15_angstrom": {"Al14": [11.59, 6.67, 3.34], "La22": [2.31, 0.63, 4.45], "La29": [11.6, 3.56, 2.3], "La31": [2.75, 5.44, 3.48], "La40": [1.19, 3.15, 7.44], "O43": [11.4, 2.62, 8.8], "O47": [11.2, 8.17, 2.57], "O55": [2.71, 3.03, 4.18], "O58": [11.33, 0.75, 11.2], "O69": [1.25, 1.96, 2.71], "O70": [12.92, 1.17, 6.32], "O74": [10.95, -0.14, 2.92], "O77": [5.81, 5.33, 2.2], "O95": [3.98, 1.02, 2.35], "O104": [12.74, 5.69, 2.5], "C106": [1.91, 3.12, 3.06]}}, {"charge": "0", "unpaired_electrons": 0, "carriers": "on or beside the defect", "formation_energy_in_r2scan_ev": 4.24, "bonds_of_the_added_C": "O at 1.28, La at 2.54, La at 2.57, La at 2.61 Å", "unpaired_electrons_tried_in_either_method": [0, 2], "starts": {"HSE06": 1, "r²SCAN": 35}, "largest_force_ev_per_angstrom": 0.017, "relaxed_positions_of_atoms_that_moved_over_0.15_angstrom": {"La22": [2.19, 0.84, 4.23], "La29": [11.77, 3.3, 2.33], "La31": [2.8, 5.55, 3.52], "La40": [1.19, 3.12, 7.41], "O43": [11.38, 2.62, 8.78], "O47": [11.22, 8.15, 2.57], "O55": [2.81, 3.25, 4.43], "O69": [1.1, 1.49, 2.06], "O70": [12.95, 1.12, 6.35], "O77": [5.83, 5.32, 2.23], "O104": [12.76, 5.64, 2.51], "C106": [1.62, 3.3, 3.96]}}, {"charge": "−1", "unpaired_electrons": 1, "carriers": "on or beside the defect", "lowest_of_the_charges_tried_at_fermi_levels": "above 3.51 eV and below 3.86 eV", "formation_energy_in_r2scan_ev": 6.6, "correction_included_in_hse06_ev": 0.03, "bonds_of_the_added_C": "O at 1.37, Al at 1.97, Al at 1.99 Å", "atoms_with_most_spin": [{"atom": "C106", "spin": 0.6}, {"atom": "O85", "spin": 0.2, "from_the_added_atom_angstrom": 1.4, "bonds": "C at 1.37, La at 2.44, La at 2.82, La at 3.02 Å"}], "other_minima": [{"uncorrected_energy_over_this_in_hse06_ev": 0.3, "unpaired_electrons": 1}], "unpaired_electrons_tried_in_either_method": [1, 3], "starts": {"HSE06": 2, "r²SCAN": 33}, "largest_force_ev_per_angstrom": 0.032, "relaxed_positions_of_atoms_that_moved_over_0.15_angstrom": {"Al10": [11.55, 5.8, 6.39], "La27": [8.9, 2.18, 5.39], "La29": [11.61, 3.2, 2.3], "La40": [1.1, 3.14, 7.11], "O50": [3.48, 3.15, 7.44], "O55": [2.89, 3.28, 4.45], "O60": [3.43, 6.84, 1.75], "O62": [12.2, 3.92, 11.53], "O66": [7.65, 4.72, 4.29], "O70": [13.05, 1.04, 6.28], "O78": [1.19, 5.37, 6.34], "O85": [11.15, 3.11, 5.29], "C106": [-1.55, 4.37, 5.5]}}, {"charge": "−2", "unpaired_electrons": 0, "carriers": "on or beside the defect", "lowest_of_the_charges_tried_at_fermi_levels": "above 3.86 eV and below 3.86 eV", "formation_energy_in_r2scan_ev": 9.67, "correction_included_in_hse06_ev": 0.24, "bonds_of_the_added_C": "O at 1.51, Al at 1.94, Al at 2.01, La at 2.52 Å", "other_minima": [{"uncorrected_energy_over_this_in_hse06_ev": 0.85, "unpaired_electrons": 2}], "unpaired_electrons_tried_in_either_method": [0, 2], "starts": {"HSE06": 2, "r²SCAN": 37}, "largest_force_ev_per_angstrom": 0.016, "relaxed_positions_of_atoms_that_moved_over_0.15_angstrom": {"La27": [8.98, 2.27, 5.42], "La29": [11.6, 3.2, 2.35], "La33": [3.46, 0.89, 8.16], "La34": [4.11, 4.36, 9.29], "La40": [0.78, 3.19, 6.77], "O50": [3.34, 3.19, 7.41], "O55": [2.83, 3.28, 4.42], "O56": [4.39, 2.2, 9.92], "O62": [12.13, 3.98, 11.53], "O66": [7.74, 4.69, 4.29], "O67": [1.97, 5.58, 9.11], "O70": [13.04, 0.97, 6.27], "O72": [5.47, -0.07, 9.18], "O78": [1.17, 5.45, 6.32], "O85": [11.24, 3.18, 4.96], "O88": [1.71, 1.57, 9.65], "O105": [6.34, 2.12, 3.88], "C106": [-1.57, 4.32, 5.63]}}, {"charge": "−3", "unpaired_electrons": 1, "carriers": "on or beside the defect", "formation_energy_in_r2scan_ev": 12.72, "correction_included_in_hse06_ev": 0.57, "bonds_of_the_added_C": "Al at 1.96, Al at 2.00, La at 2.60, La at 3.04 Å", "atoms_with_most_spin": [{"atom": "C106", "spin": 0.79}], "other_minima": [{"uncorrected_energy_over_this_in_hse06_ev": 0.29, "unpaired_electrons": 1}], "unpaired_electrons_tried_in_either_method": [1], "starts": {"HSE06": 2, "r²SCAN": 29}, "largest_force_ev_per_angstrom": 0.041, "relaxed_positions_of_atoms_that_moved_over_0.15_angstrom": {"Al3": [4.59, 5.57, 1.01], "Al7": [11.76, -0.11, 6.85], "La22": [2.42, 1.3, 4.01], "La23": [10.69, 4.48, 9.81], "La24": [2.62, 2.04, 0.27], "La27": [8.84, 2.13, 5.46], "La29": [11.77, 3.17, 2.49], "La31": [2.53, 5.21, 3.91], "La33": [3.5, 0.87, 7.99], "La34": [4.13, 4.38, 9.18], "La36": [6.66, 1.5, 10.13], "La37": [4.19, 9.69, 1.48], "La40": [0.85, 3.11, 6.83], "La41": [5.21, 3.31, 5.42], "La42": [11.61, 8.25, 9.19], "O43": [11.39, 2.57, 8.71], "O47": [11.22, 8.04, 2.56], "O50": [3.33, 3.23, 7.19], "O55": [3.72, 3.25, 3.78], "O56": [4.4, 2.2, 9.75], "O58": [11.28, 0.75, 11.09], "O59": [-0.25, -0.26, 8.48], "O60": [3.38, 6.51, 1.86], "O62": [12.38, 3.85, 11.57], "O63": [4.46, 1.01, 5.56], "O66": [7.61, 4.7, 4.4], "O69": [1.13, 1.48, 1.99], "O70": [13.1, 0.9, 6.33], "O72": [5.48, -0.08, 9.18], "O75": [5.55, 6.06, -0.47], "O77": [5.98, 5.35, 2.08], "O78": [1.18, 5.41, 6.3], "O85": [13.12, 3.14, 4.43], "O86": [11.05, 6.18, 8.01], "O95": [4.08, 1.06, 2.06], "O96": [3.45, 4.41, 0.26], "O105": [6.55, 2.1, 3.85], "C106": [-1.7, 4.27, 5.65]}}, {"charge": "−4", "unpaired_electrons": 0, "carriers": "on or beside the defect", "lowest_of_the_charges_tried_at_fermi_levels": "above 3.86 eV", "formation_energy_in_r2scan_ev": 15.71, "correction_included_in_hse06_ev": 1.01, "bonds_of_the_added_C": "Al at 1.92, Al at 1.95, La at 2.45, La at 2.92 Å", "unpaired_electrons_tried_in_either_method": [0], "starts": {"HSE06": 1, "r²SCAN": 30}, "largest_force_ev_per_angstrom": 0.015, "relaxed_positions_of_atoms_that_moved_over_0.15_angstrom": {"Al3": [4.61, 5.57, 1.0], "Al7": [11.75, -0.11, 6.85], "Al8": [9.21, 5.34, 4.73], "La22": [2.47, 1.27, 4.03], "La23": [10.51, 4.57, 9.52], "La24": [2.52, 2.11, 0.29], "La27": [8.89, 2.24, 5.5], "La28": [1.52, 5.87, 11.54], "La29": [11.81, 3.12, 2.6], "La31": [2.54, 5.2, 3.89], "La33": [3.46, 0.89, 7.99], "La34": [4.1, 4.37, 9.14], "La36": [6.62, 1.53, 10.09], "La37": [4.18, 9.71, 1.48], "La40": [0.74, 3.12, 6.75], "La41": [5.23, 3.31, 5.4], "O43": [11.37, 2.59, 8.79], "O47": [11.2, 8.01, 2.54], "O50": [3.3, 3.23, 7.17], "O55": [3.75, 3.25, 3.75], "O56": [4.37, 2.21, 9.73], "O58": [11.28, 0.71, 11.1], "O59": [-0.26, -0.26, 8.49], "O60": [3.38, 6.46, 1.87], "O61": [8.33, 5.21, 8.64], "O62": [12.84, 3.61, 11.8], "O63": [4.48, 1.01, 5.55], "O66": [7.6, 4.65, 4.4], "O69": [1.13, 1.38, 2.09], "O70": [13.1, 0.89, 6.35], "O71": [11.27, 6.29, 10.8], "O72": [5.46, -0.08, 9.17], "O75": [5.53, 6.1, -0.49], "O77": [6.01, 5.36, 2.04], "O78": [1.12, 5.42, 6.31], "O79": [2.48, 10.6, 0.08], "O83": [10.34, 9.12, 11.07], "O85": [13.2, 3.1, 4.45], "O87": [9.88, 5.64, 3.05], "O95": [4.08, 1.05, 2.06], "O96": [3.51, 4.41, 0.22], "O99": [7.85, 7.1, 10.48], "O103": [6.51, 2.15, 1.06], "O105": [6.55, 2.1, 3.82], "C106": [-1.74, 4.25, 5.69]}}]}